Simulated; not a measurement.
{"formula": "Tl3CrPu2Se6", "space_group": "C2/m", "property": "magnetic ground state among collinear orders", "method": {"name": "r²SCAN+rVV10", "program": "dft", "known_error": "On compounds of Ce, Yb and the actinides in our tests, it told rightly whether a magnet has a net moment or is an antiferromagnet in 29 of 41, and gave moments to 30 of 43 that have no magnetic order."}, "notes": ["The moments are spins alone, and a site's is that within a sphere whose radius is about 0.4 of its atom's shortest bond.", "A label such as Se1 counts that element's sites, in the structure's order.", "The values with spin–orbit coupling rest on a further run, with no atom moved and the spins started along c. All the others leave it out. A small change in an actinide's spin doesn't show that the coupling matters little.", "A partly filled 5f shell has several states in r²SCAN, and a calculation can end in one that is up to 0.1 eV per atom above the lowest, with another gap and another ranking of the magnetic orders.", "The moments on plutonium are the spins alone, without the orbital moment, which opposes the spin and is usually as large or larger. The real moments on plutonium, and their order, may be quite different, or they may vanish. With five 5f electrons plutonium's real moment is about 1 μB at most, and with six it is zero, so a larger spin here doesn't mean a larger real moment.", "r²SCAN puts the filled 5f levels of plutonium too high and the empty ones too low, so the real gap may be much wider than r²SCAN's.", "The ground state's two gaps alone don't show whether spin–orbit coupling has inverted the bands."], "caution": "Some of these results are doubtful; see the notes after them.", "values": {"magnetic_order": "ferromagnetic", "kind_of_order_is_decided_in_this_method": true, "net_moment_μB_per_formula_unit": 13.0, "magnetisation_T": 0.46, "site_moments_μB": {"Cr": 3.06, "Pu": 4.8, "Se1": -0.09, "Se2": -0.08}, "with_spin_orbit": {"sizes_of_spin_moments_μB": {"Cr": 3.08, "Pu": 4.62}, "net_spin_moment_μB_per_formula_unit": 12.71}, "without_it_on_the_same_k_points": {"sizes_of_spin_moments_μB": {"Cr": 3.06, "Pu": 4.81}, "net_spin_moment_μB_per_formula_unit": 13.0}, "list_of_orders": [{"order": "parallel spins", "energy_meV_per_magnetic_atom": 0}, {"order": "spins opposed in none of the Pu–Pu pairs at 4.05 Å, none of the Cr–Pu pairs at 4.12 Å and all of the Cr–Cr pairs at 7.92 Å", "energy_meV_per_magnetic_atom": 2.7}, {"order": "spins opposed in none of the Pu–Pu pairs at 4.05 Å, all of the Cr–Pu pairs at 4.12 Å and all of the Cr–Cr pairs at 7.92 Å", "energy_meV_per_magnetic_atom": 8.4}, {"order": "spins opposed in all of the Pu–Pu pairs at 4.05 Å, half of the Cr–Pu pairs at 4.12 Å and all of the Cr–Cr pairs at 7.92 Å", "energy_meV_per_magnetic_atom": 9.1}, {"order": "Cr opposed to Pu (spins opposed in none of the Pu–Pu pairs at 4.05 Å, all of the Cr–Pu pairs at 4.12 Å and none of the Cr–Cr pairs at 7.92 Å)", "energy_meV_per_magnetic_atom": 25}]}, "structure": {"cell": {"a": 7.18, "b": 12.183, "c": 7.918, "beta": 107.07}, "sites": [["Tl", "2a", 0, 0, 0], ["Tl", "4g", 0, 0.3242, 0], ["Cr", "2d", 0, 0.5, 0.5], ["Pu", "4h", 0, 0.1663, 0.5], ["Se", "4i", 0.2653, 0, 0.7052], ["Se", "8j", 0.2165, 0.3483, 0.6964]], "relaxed_in": "r²SCAN+rVV10", "starting_structure": "a calculated one from the Alexandria database"}, "ground_state": {"method": "r²SCAN+rVV10", "program": "dft", "energy_above_hull_meV_per_atom": 44}, "notes_on_the_results": {"notes": ["By their coarse meshes of k-points, the list's energies can be several meV off.", "This is the lowest state found from 14 collinear starts. The list's distances and energies, per Cr or Pu atom, are from rougher runs with fewer k-points, on the structure relaxed from parallel spins. With the two compared states relaxed and with the full k-points, the best other state lies 2.3 meV per Cr or Pu atom higher. The list leaves out further states, from +10.2 up.", "A run with spin–orbit coupling can settle in several states, so it was started both afresh and from the saved density of a run without the coupling. The two ended 2 meV per Pu atom apart, which is too close to rank. The values with the coupling are those of the start from the density, and the fresh start had no gap, or one under 0.05 eV. These starts can't rule out a still lower state. Each run that read the density was on the DFT code, and its time includes a repeat of the run that saved it."]}}